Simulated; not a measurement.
{"formula": "SnS2", "space_group": "P-3m1", "property": "the electronic and static permittivities, Born charges and optical vibrations at Γ", "method": {"name": "the dielectric response, starting from the crystal as relaxed in B3LYP", "program": "our DFT code", "run_in": "B3LYP", "by_quantity": ["birefringence: B3LYP, of the electrons alone, at long wavelengths; in size", "refractive index: B3LYP, of the electrons alone, at long wavelengths"], "in_general": "Perturbation theory gives the electronic permittivity and, except in most magnets, the Born charges. Where it can't take the ground state's functional, another stands in. Harmonic vibrations give the ions' part. Against measurements, r²SCAN's electronic permittivity was typically 5% off (HSE06's 2%), at worst 31% high or 66% low, and the top frequency 3%. Across 120 crystals, r²SCAN's static permittivity was typically 4% off below 20, and 21% above. Our DFT code gives the electrons' response and force constants. A repeat uses VASP. Our own scripts take slopes where runs give only forces or Berry phases, impose symmetry and sum rules, find the modes, and apply Gonze and Lee's formulas."}, "caution": "Some of these results are doubtful; see the notes after them.", "values": {"electronic_permittivity": 4.2, "static_permittivity": 9.5, "refractive_index": 2.048, "birefringence": 0.833, "lowest_optical_vibration_at_Γ_in_cm⁻¹": 189, "highest_vibration_at_Γ_without_the_longitudinal_shift_in_cm⁻¹": 340, "highest_vibration_at_Γ_with_the_longitudinal_shift_in_cm⁻¹": 345}, "structure": {"cell": {"a": 3.74, "c": 8.835}, "sites": [["Sn", "1a", 0, 0, 0], ["S", "2d", "1/3", "2/3", 0.1643]], "relaxed_in": "B3LYP", "starting_structure": "a measured one from the Crystallography Open Database"}, "notes_on_the_results": {"notes": ["Our DFT code calculated the response to a field and the vibrations at Γ by perturbation theory in B3LYP, for the relaxed crystal. The field's k-mesh was a little too coarse. So the response is corrected by two thirds of the change that r²SCAN shows from that mesh to a converged one, since HSE06's electronic permittivity changed by about that share in our tests. Uncorrected, its mean is 4.10.", "Electronic permittivity ε∞, with the ions held: 5.24 in the plane of a and b and 2.12 along c, with a mean of 4.20. Well below the gap and above the vibrations, the mean gives a refractive index of 2.048, and the birefringence is 0.833, with the lower index for a field along c.", "Born charges in e, as means over directions: Sn +3.67 (principal values +0.85, +5.08 and +5.08), S −1.83 (principal values −2.54, −2.54 and −0.42).", "Static permittivity, with the ions free and the cell held: 13.1 in the plane of a and b and 2.19 along c, with a mean of 9.47. Of the 5.27 that the ions add to the mean, 5.25 comes from the vibration at 190 cm⁻¹ (kinetic energy 65% S and 35% Sn). The polar vibrations' mean frequency, weighted by what each adds and taken over inverse squares, is 190 cm⁻¹.", "Optical vibrations at Γ, without the longitudinal shift, in cm⁻¹: 189 (×2), 190* (×2), 301, 340*. Those marked * are infrared-active. The lowest one's kinetic energy is 100% S, and the highest one's 65% S and 35% Sn. With the field that a long polar wave brings, the highest frequency in any direction is 345 cm⁻¹."], "on_the_method": {"caveats": ["Our DFT code calculated the response to a field and the vibrations at Γ by perturbation theory in B3LYP, for the relaxed crystal. The field's k-mesh was a little too coarse. So the response is corrected by two thirds of the change that r²SCAN shows from that mesh to a converged one, since HSE06's electronic permittivity changed by about that share in our tests.", "Its layers, chains or molecules are all but unbound in this functional, so its volume probably depends on where the relaxation stopped."]}}, "run_times": {"this_calculation": ["Our DFT code, B3LYP DFPT Γ-point phonons with their ground state (3 atoms, 144 k-points): 1.9 min on 16 vCPUs (Intel Xeon).", "Our DFT code, B3LYP single point (3 atoms, 50 k-points): 11 s on 16 vCPUs (Intel Xeon).", "Our DFT code, B3LYP DFPT permittivity and Born charges with their ground state (3 atoms, 50 k-points): 35 s on 16 vCPUs (Intel Xeon).", "Our DFT code, r²SCAN DFPT permittivity and Born charges with their ground state, 2 runs (3 atoms): 6 s (50 k-points) and 1.8 min (144 k-points, 896-point k-mesh for the field's response in a reduced basis) on 4 vCPUs (AMD EPYC).", "Together these used 51 vCPU-minutes."]}}